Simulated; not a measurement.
{"formula": "C30H22", "space_group": "P-1", "property": "electric field gradients and quadrupole couplings", "method": {"name": "r²SCAN+rVV10", "program": "dft", "known_error": "In our tests on 74 crystals, 83 quadrupole couplings of various elements lay typically 10% from the measured ones, and within 25% four times in five, though small ones can be far off."}, "notes": ["The gradients are for atoms at rest. Vzz is the tensor's principal value of largest size. A coupling is the size of eQVzz/h, for the isotope's tabulated quadrupole moment Q (Stone, IAEA, INDC(NDS)-0833, 2021). A site's number counts its element's sites in the structure's order.", "Our tests had no ²H. Where water or a CH₃, NH₃ or NH₄ group turns, a measured coupling is an average, and can be far smaller.", "The remaining notes are on the crystal's structure and ground state.", "In a crystal of molecules, the gap in r²SCAN+rVV10 was typically 35 to 45% narrower than by G₀W₀ in our tests."], "structure": {"cell": {"a": 5.945, "b": 8.322, "c": 10.621, "alpha": 105.59, "beta": 92.02, "gamma": 93.05}, "sites": [["C", "2i", 0.0125, 0.3467, 0.3124], ["C", "2i", 0.0908, 0.2952, 0.0845], ["C", "2i", 0.1151, 0.6428, 0.9386], ["C", "2i", 0.1542, 0.2904, 0.2106], ["C", "2i", 0.151, 0.0676, 0.7122], ["C", "2i", 0.1937, 0.5897, 0.7094], ["C", "2i", 0.1952, 0.1865, 0.6448], ["C", "2i", 0.2555, 0.5848, 0.8368], ["C", "2i", 0.3225, 0.0239, 0.787], ["C", "2i", 0.3471, 0.5382, 0.6013], ["C", "2i", 0.3912, 0.6458, 0.523], ["C", "2i", 0.4119, 0.2623, 0.6495], ["C", "2i", 0.4162, 0.7843, 0.2772], ["C", "2i", 0.4583, 0.3885, 0.5769], ["C", "2i", 0.4612, 0.9016, 0.2079], ["H", "2i", -0.0172, 0.0083, 0.7061], ["H", "2i", 0.0636, 0.3431, 0.4105], ["H", "2i", 0.0607, 0.2209, 0.5873], ["H", "2i", 0.1656, 0.6382, 0.0365], ["H", "2i", 0.2007, 0.2519, 0.0046], ["H", "2i", 0.2481, 0.7244, 0.2721], ["H", "2i", 0.3146, 0.2437, 0.2306], ["H", "2i", 0.2867, 0.9321, 0.8405], ["H", "2i", 0.3136, 0.7647, 0.5448], ["H", "2i", 0.3272, 0.9335, 0.1488], ["H", "2i", 0.4159, 0.5375, 0.8561]], "relaxed_in": "r²SCAN+rVV10", "starting_structure": "a measured one from the Crystallography Open Database"}, "values": {"sites": {"C1": {"Vzz_1e21_V_per_m2": 2.76, "asymmetry": 0.16}, "C2": {"Vzz_1e21_V_per_m2": 3.02, "asymmetry": 0.1}, "C3": {"Vzz_1e21_V_per_m2": 3.06, "asymmetry": 0.1}, "C4": {"Vzz_1e21_V_per_m2": 3.03, "asymmetry": 0.13}, "C5": {"Vzz_1e21_V_per_m2": 3.04, "asymmetry": 0.11}, "C6": {"Vzz_1e21_V_per_m2": 2.57, "asymmetry": 0.43}, "C7": {"Vzz_1e21_V_per_m2": 2.73, "asymmetry": 0.22}, "C8": {"Vzz_1e21_V_per_m2": 2.78, "asymmetry": 0.18}, "C9": {"Vzz_1e21_V_per_m2": 2.98, "asymmetry": 0.09}, "C10": {"Vzz_1e21_V_per_m2": 2.45, "asymmetry": 0.32}, "C11": {"Vzz_1e21_V_per_m2": 2.67, "asymmetry": 0.07}, "C12": {"Vzz_1e21_V_per_m2": 2.63, "asymmetry": 0.4}, "C13": {"Vzz_1e21_V_per_m2": 2.71, "asymmetry": 0.17}, "C14": {"Vzz_1e21_V_per_m2": 2.44, "asymmetry": 0.35}, "C15": {"Vzz_1e21_V_per_m2": 2.99, "asymmetry": 0.15}, "H1": {"Vzz_1e21_V_per_m2": 2.88, "asymmetry": 0.05, "Vzz_axis": "towards a neighbouring C", "isotope": "2H", "quadrupole_coupling_size_MHz": 0.199, "highest_NQR_line_MHz": 0.152}, "H2": {"Vzz_1e21_V_per_m2": 2.89, "asymmetry": 0.06, "Vzz_axis": "towards a neighbouring C", "isotope": "2H", "quadrupole_coupling_size_MHz": 0.2, "highest_NQR_line_MHz": 0.153}, "H3": {"Vzz_1e21_V_per_m2": 2.88, "asymmetry": 0.07, "Vzz_axis": "towards a neighbouring C", "isotope": "2H", "quadrupole_coupling_size_MHz": 0.199, "highest_NQR_line_MHz": 0.153}, "H4": {"Vzz_1e21_V_per_m2": 2.9, "asymmetry": 0.06, "Vzz_axis": "towards a neighbouring C", "isotope": "2H", "quadrupole_coupling_size_MHz": 0.201, "highest_NQR_line_MHz": 0.153}, "H5": {"Vzz_1e21_V_per_m2": 2.85, "asymmetry": 0.06, "Vzz_axis": "towards a neighbouring C", "isotope": "2H", "quadrupole_coupling_size_MHz": 0.197, "highest_NQR_line_MHz": 0.151}, "H6": {"Vzz_1e21_V_per_m2": 2.84, "asymmetry": 0.06, "Vzz_axis": "towards a neighbouring C", "isotope": "2H", "quadrupole_coupling_size_MHz": 0.196, "highest_NQR_line_MHz": 0.15}, "H7": {"Vzz_1e21_V_per_m2": 2.87, "asymmetry": 0.05, "Vzz_axis": "towards a neighbouring C", "isotope": "2H", "quadrupole_coupling_size_MHz": 0.199, "highest_NQR_line_MHz": 0.152}, "H8": {"Vzz_1e21_V_per_m2": 2.85, "asymmetry": 0.06, "Vzz_axis": "towards a neighbouring C", "isotope": "2H", "quadrupole_coupling_size_MHz": 0.197, "highest_NQR_line_MHz": 0.151}, "H9": {"Vzz_1e21_V_per_m2": 2.82, "asymmetry": 0.07, "Vzz_axis": "towards a neighbouring C", "isotope": "2H", "quadrupole_coupling_size_MHz": 0.195, "highest_NQR_line_MHz": 0.15}, "H10": {"Vzz_1e21_V_per_m2": 2.87, "asymmetry": 0.06, "Vzz_axis": "towards a neighbouring C", "isotope": "2H", "quadrupole_coupling_size_MHz": 0.198, "highest_NQR_line_MHz": 0.152}, "H11": {"Vzz_1e21_V_per_m2": 2.87, "asymmetry": 0.07, "Vzz_axis": "towards a neighbouring C", "isotope": "2H", "quadrupole_coupling_size_MHz": 0.198, "highest_NQR_line_MHz": 0.152}}}, "ground_state": {"method": "r²SCAN+rVV10", "program": "dft", "energy_above_hull_meV_per_atom": 158, "magnetic_order": "none"}, "run_times": {"this_property": ["r²SCAN+rVV10 single point with electric field gradients (52 atoms, 96 k-points): 20 s on 16 vCPUs (AMD EPYC)."]}}